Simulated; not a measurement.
{"formula": "ZrRhZnIn", "space_group": "F-43m", "property": "relaxed structure and formation energy", "method": {"name": "r²SCAN", "program": "dft", "known_error": "On alloys and other crystals with few anions or none in our tests, it missed measured formation enthalpies by 0.05 eV per atom and volumes by 1.5% on average. Its competing phases and elements may have used any of our builds. Put on one zero, their energies agreed within 0.13 meV per atom in nine of ten, but about one magnetic run in fifty ended in another state."}, "notes": ["A learned potential took the relaxation's first steps, and DFT finished it. No distortion of lower symmetry was looked for, except any that an order of spins or orbitals brings, so the crystal may be unstable against one.", "The hull is built from a list of measured and predicted phases of these elements, in the same method. Most of those were relaxed by a learned potential and then loosely by DFT, which in a few left the potential's cell as it was.", "In our tests the cohesive energies of 22 transition metals missed by 0.4 eV per atom on average, and a compound carries its elements' errors in proportion.", "The states at the Fermi level are averaged over about 0.1 eV.", "Our list of phases has no other structure of this formula, so none was compared."], "structure": {"cell": {"a": 6.508}, "sites": [["Zr", "4a", 0, 0, 0], ["Rh", "4c", 0.25, 0.25, 0.25], ["Zn", "4d", 0.75, 0.75, 0.75], ["In", "4b", 0.5, 0.5, 0.5]], "relaxed_in": "r²SCAN", "before_relaxation": {"source": "a calculated one from the Alexandria database", "space_group": "F-43m", "cell": {"a": 6.563}, "sites": [["Zr", "4a", 0, 0, 0], ["Rh", "4c", 0.25, 0.25, 0.25], ["Zn", "4d", 0.75, 0.75, 0.75], ["In", "4b", 0.5, 0.5, 0.5]]}}, "values": {"formation_energy_eV_per_atom": -0.549, "energy_above_hull_meV_per_atom": 61, "cohesive_energy_eV_per_atom": 4.3, "band_gap_eV": 0.0, "states_at_fermi_level_per_eV_per_atom": 0.38, "unenhanced_sommerfeld_coefficient_mJ_per_K2_per_mol_of_atoms": 0.89, "density_g_per_cm3": 9.02, "volume_Å3_per_atom": 17.22, "magnetic_order": "none", "dimensions_of_bonding": 3, "is_polar": false, "nearest_neighbours_Å": {"Rh–In": 2.82, "Zr–Rh": 2.82, "Zr–Zn": 2.82}, "neighbours": {"Zr": "4 Rh at 2.82 Å, 4 Zn at 2.82 Å and 6 In at 3.25 Å", "Rh": "4 Zr at 2.82 Å, 4 In at 2.82 Å and 6 Zn at 3.25 Å", "Zn": "4 Zr at 2.82 Å, 4 In at 2.82 Å and 6 Rh at 3.25 Å", "In": "4 Rh at 2.82 Å, 4 Zn at 2.82 Å and 6 Zr at 3.25 Å"}, "lowest_mixture_of_other_formulas": [{"formula": "Zr2Zn3In3", "space_group": "Pmmm", "share_of_atoms": 0.5, "formation_energy_eV_per_atom": -0.371, "structure_is_by_analogy": true}, {"formula": "Rh2ZrIn", "space_group": "I4/mmm", "share_of_atoms": 0.25, "formation_energy_eV_per_atom": -0.85, "structure_is_from": "OQMD"}, {"formula": "ZrRh2Zn", "space_group": "Fm-3m", "share_of_atoms": 0.25, "formation_energy_eV_per_atom": -0.848, "structure_is_from": "the Materials Project"}], "energy_above_that_mixture_meV_per_atom": 61}, "notes_on_the_results": {"notes": ["The formation energy is relative to ω-Zr (lower in r²SCAN than its usual form), fcc Rh, hcp Zn and tetragonal In.", "No lower state came from starting with parallel spins."]}, "run_times": {"relaxation_and_ground_state": ["The learned potential PET-MAD, first guess at the structure, which DFT may not use (4 atoms): 11 s on 4 vCPUs (AMD EPYC).", "r²SCAN single point, 4 runs (4 atoms): from 4 s (8×8×8 k-mesh, light settings) to 7 s (8×8×8 k-mesh, spin-polarised, light settings) on 4 vCPUs (AMD EPYC), summing to 24 s.", "r²SCAN relaxation, 2 runs (4 atoms, 4 steps): 7 s (8×8×8 k-mesh) and 21 s (15×15×15 k-mesh) on 4 vCPUs (AMD EPYC).", "r²SCAN single point with band energies (4 atoms, 9×9×9 k-mesh, bands at 108 k-points): 9 s on 4 vCPUs (AMD EPYC).", "Together these used 4.8 vCPU-minutes."]}}